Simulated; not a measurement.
{"material": "amorphous SiO₂/largely crystalline HfO₂ with an oxide layer of 75% Al and 25% Hg", "family": "dipole layers between amorphous silica and largely crystalline hafnia", "design": {"dopant": "Al", "codopant": "Hg", "share": 25}, "added_cations_1e14_per_cm2": {"Al": 5.44, "Hg": 1.81}, "method": "Learned potentials made this structure. NEP89 quenched the two films, and PET-MAD relaxed them, and then, with every mass set to 25 u, melted the middle of the stack at 5000 K, held it at 3200 K for 4.5 ps, cooled it to 1400 K in 9 ps and then to 100 K, and relaxed it. r²SCAN at 500 eV (PAW, Γ point, dipole correction) then relaxed it for up to 12 steps, towards 0.12 eV/Å. Atoms tagged 0 stayed where the potentials put them, and those tagged 2 moved as one body. The undoped stacks' and crystalline oxides' values were calculated beforehand in the DFT code, with the same PAW files. A threshold shift is the vacuum step of a blank, which is the same stack with a layer of HfO₂, less this stack's.", "check_against_measurements": "This method missed its check: for six elements, differences between mean shifts were 0.32 V off, where 0.25 was allowed and predicting no change gives 0.44. That supports a large change's direction, and not its size. The other quantities are unchecked. Measured with Al alone, in other stacks: +40 mV for each 10¹⁴/cm² (Suarez-Segovia et al., IEEE Electron Device Letters), and +0.12 V for 0.56 nm of its oxide (Zheng et al., IEEE Transactions on Electron Devices, 2022). No measured shift was compared for Hg.", "limits": "There is no silicon channel, gate metal or fixed charge, and the layer was put at the interface by hand. The potentials have no explicit long-range electrostatics. PET-MAD's energies favour large dipoles more than r²SCAN's do, so it probably exaggerates differences between layers. The slab's free faces can set its gap. The melt's height is fixed by an assumed volume for each oxide, which the added thickness mostly repeats.", "note": "This is one small glass. Its step scatters from glass to glass by 0.6 to 1.2 V, depending on the layer, so only the mean of many is a prediction. A state's shares are as the DFT code divides it among the atoms, and another division would give other shares.", "zero_of_the_shifts": "The blank only adds HfO₂ to HfO₂, which should shift nothing, yet its vacuum step lies 0.26 ± 0.05 V from that of the stack with no layer, for an unknown cause. So the zero of these shifts is unsure by about that much, and those from the blank were mostly more negative than the measured ones.", "threshold_shift_of_all_cells_V": {"mean": -0.363, "standard_error": 0.088, "cells": 101, "mean_from_the_stack_with_no_layer": -0.082}, "left_out_of_the_mean_because": "the gap was under 0.2 eV", "r2SCAN": {"vacuum_step_hafnia_less_silica_eV": -1.073, "slab_gap_eV": 0.046, "highest_filled_state_shares": {"O": 0.66, "Si": 0.01, "Hf": 0.02, "Hg": 0.3, "Al": 0.01}, "lowest_empty_state_shares": {"O": 0.83, "Si": 0.0, "Hf": 0.03, "Hg": 0.13, "Al": 0.01}, "threshold_shift_V": -0.567, "largest_force_left_eV_per_angstrom": 0.095, "dopants": {"Al": {"effective_coordination_number": 3.94, "oxygen_bond_angstrom": 1.768, "share_of_its_oxygens_on_Si": 0.2, "share_of_its_oxygens_on_Hf": 0.53}, "Hg": {"effective_coordination_number": 2.58, "oxygen_bond_angstrom": 2.32, "share_of_its_oxygens_on_Si": 0.5, "share_of_its_oxygens_on_Hf": 0.33}}, "Si_O_Si_bridges": 44, "oxygens_on_one_Si": 8, "O_O_bonds": 0}, "structure_from_the_learned_potentials": {"cell_angstrom": [10.5, 10.5, 29.0], "elements": "O O Si O Si O Si O O O O Si O Si O O Si O O O O O O Si O O O O Si O O O Si Si Si O O Si O O Si O Si O O Si Si O O Si O Si Si O Si Si O O O O O O O O O O O Si O O Si Si O O Hf Hf O O O Hf Hf O O O O Hf Hf O Hf O Hf Hf O O O O O O O Hf Hf O O O O O O O O O Hf Hf O O O Hf Hf O O Hf O Hf O O O O Hf O Hf Hf O Hf Hf O O O O O Hf O Hf O O O O O O Hg O O O Al Hg O O Al Al O O Al O Al Al", "tags": "0000110011101101010100000011000010000101101100111010111101000110010010101112212211121221222121112122111121111221121212222122211122211222121212211111111111111111111", "positions_angstrom": [[2.664, 7.051, 7.619], [5.564, 3.476, 8.091], [6.219, 0.589, 7.121], [2.446, 10.055, 9.031], [9.682, 7.518, 16.967], [6.031, 1.041, 10.478], [6.163, 3.412, 6.59], [1.375, 8.033, 5.586], [8.158, 9.966, 10.366], [6.58, 7.006, 10.249], [9.859, 8.286, 11.829], [8.824, 4.387, 7.408], [4.649, 3.368, 13.155], [3.849, 2.864, 11.873], [7.292, 1.156, 8.233], [0.586, 5.618, 11.495], [5.41, 6.345, 6.097], [3.991, 7.06, 9.979], [6.736, 7.254, 5.787], [0.229, 10.16, 10.211], [0.376, 8.959, 7.838], [8.032, 5.595, 8.088], [9.531, 3.603, 8.648], [0.558, 3.048, 8.67], [3.46, 4.846, 8.669], [6.916, 9.828, 6.386], [0.837, 7.682, 17.253], [4.481, 3.518, 10.543], [0.179, 8.973, 6.24], [4.008, 6.889, 5.403], [3.392, 2.081, 8.691], [5.607, 4.732, 5.773], [0.918, 3.993, 11.552], [7.649, 8.38, 6.578], [3.836, 6.4, 8.546], [9.908, 4.815, 6.268], [5.872, 1.86, 6.124], [9.544, 9.813, 11.252], [5.21, 6.528, 7.695], [1.152, 7.754, 10.017], [9.041, 2.041, 12.076], [7.77, 8.082, 8.189], [5.173, 7.622, 10.952], [9.181, 6.641, 10.021], [9.162, 8.438, 5.941], [3.307, 0.58, 8.068], [7.811, 6.812, 9.179], [9.555, 0.498, 12.358], [10.204, 3.184, 12.227], [0.934, 4.253, 6.162], [9.265, 8.654, 18.122], [4.21, 3.451, 8.954], [7.503, 0.902, 9.854], [5.789, 0.05, 12.956], [1.098, 9.205, 9.253], [5.116, 0.221, 11.547], [0.987, 2.714, 5.541], [2.365, 3.652, 12.293], [1.383, 4.032, 7.692], [1.86, 5.415, 5.529], [4.829, 0.07, 7.817], [1.167, 3.247, 10.127], [8.479, 2.023, 10.529], [2.594, 0.757, 6.613], [7.766, 3.491, 6.609], [3.791, 1.234, 11.683], [0.278, 0.039, 5.733], [2.464, 6.873, 5.999], [4.943, 9.242, 10.866], [0.528, 1.597, 7.922], [10.472, 7.038, 10.89], [1.073, 1.298, 6.392], [1.941, 2.635, 15.077], [2.703, 1.562, 17.918], [6.308, 5.269, 19.29], [2.476, 8.699, 23.177], [1.005, 8.702, 21.783], [9.302, 7.956, 15.486], [8.976, 8.71, 21.576], [2.478, 1.697, 23.176], [4.114, 8.674, 19.324], [4.593, 3.226, 15.893], [10.31, 7.067, 20.043], [1.33, 10.45, 23.597], [6.107, 8.389, 14.696], [2.477, 5.195, 23.174], [10.394, 3.448, 22.061], [10.32, 3.182, 20.029], [7.73, 5.2, 23.161], [3.775, 6.947, 23.546], [5.14, 6.949, 22.071], [4.297, 1.867, 19.249], [3.774, 10.448, 23.552], [5.176, 3.611, 19.959], [3.413, 8.584, 17.424], [5.644, 1.771, 17.885], [8.977, 1.699, 21.579], [7.732, 0.25, 19.538], [1.008, 5.197, 21.778], [5.138, 10.449, 22.073], [2.689, 5.222, 19.536], [10.344, 1.688, 17.98], [10.396, 0.042, 20.002], [2.396, 7.365, 19.601], [3.722, 8.703, 21.591], [4.943, 6.747, 19.992], [7.767, 6.592, 19.659], [4.444, 0.148, 15.552], [1.55, 10.226, 15.855], [6.252, 8.7, 21.777], [5.141, 3.448, 22.07], [1.336, 1.559, 19.396], [3.479, 5.516, 17.762], [6.254, 1.697, 21.784], [6.189, 5.386, 17.422], [10.395, 6.949, 22.059], [0.856, 8.63, 19.216], [9.027, 6.952, 23.529], [6.584, 10.447, 23.595], [7.729, 8.7, 23.162], [8.98, 5.201, 21.576], [2.549, 6.749, 16.558], [1.33, 3.449, 23.597], [9.025, 10.452, 23.539], [3.726, 1.696, 21.59], [0.95, 5.118, 18.719], [7.741, 8.739, 19.482], [2.26, 10.057, 19.488], [7.732, 1.698, 23.166], [10.392, 10.452, 22.064], [3.774, 3.444, 23.546], [0.766, 1.468, 16.108], [8.758, 1.894, 19.395], [6.254, 5.2, 21.776], [6.585, 3.452, 23.592], [1.332, 6.946, 23.592], [4.966, 7.107, 12.449], [9.025, 3.451, 23.532], [9.533, 5.271, 19.256], [3.726, 5.195, 21.59], [3.223, 3.984, 14.597], [1.008, 1.7, 21.782], [6.586, 6.951, 23.59], [4.812, 0.028, 20.004], [7.872, 2.442, 13.084], [4.854, 5.639, 14.905], [6.734, 1.026, 15.352], [8.044, 6.828, 14.291], [2.57, 3.168, 19.823], [6.046, 8.652, 18.635], [3.348, 7.992, 14.998], [4.819, 7.293, 14.219], [6.953, 4.758, 13.144], [7.953, 3.781, 19.181], [9.55, 1.744, 15.256], [5.254, 1.605, 16.235], [5.922, 10.112, 14.611], [9.25, 6.039, 17.424], [7.22, 3.753, 15.356], [5.815, 4.56, 15.984], [2.084, 5.499, 15.14], [3.14, 9.537, 15.941], [7.941, 2.238, 14.87]]}, "structure_after_r2SCAN": {"cell_angstrom": [10.5, 10.5, 29.0], "elements": "O O Si O Si O Si O O O O Si O Si O O Si O O O O O O Si O O O O Si O O O Si Si Si O O Si O O Si O Si O O Si Si O O Si O Si Si O Si Si O O O O O O O O O O O Si O O Si Si O O Hf Hf O O O Hf Hf O O O O Hf Hf O Hf O Hf Hf O O O O O O O Hf Hf O O O O O O O O O Hf Hf O O O Hf Hf O O Hf O Hf O O O O Hf O Hf Hf O Hf Hf O O O O O Hf O Hf O O O O O O Hg O O O Al Hg O O Al Al O O Al O Al Al", "tags": "0000110011101101010100000011000010000101101100111010111101000110010010101112212211121221222121112122111121111221121212222122211122211222121212211111111111111111111", "positions_angstrom": [[2.664, 7.051, 7.619], [5.564, 3.476, 8.091], [6.219, 0.589, 7.121], [2.446, 10.055, 9.031], [9.774, 7.32, 16.997], [6.069, 1.029, 10.506], [6.163, 3.412, 6.59], [1.375, 8.033, 5.586], [8.174, 9.948, 10.358], [6.617, 6.991, 10.26], [9.867, 8.257, 11.822], [8.824, 4.387, 7.408], [4.718, 3.368, 13.128], [3.874, 2.84, 11.866], [7.292, 1.156, 8.233], [0.603, 5.591, 11.5], [5.41, 6.345, 6.097], [4.019, 7.053, 9.986], [6.736, 7.254, 5.787], [0.242, 10.143, 10.218], [0.376, 8.959, 7.838], [8.032, 5.595, 8.088], [9.531, 3.603, 8.648], [0.558, 3.048, 8.67], [3.46, 4.846, 8.669], [6.916, 9.828, 6.386], [0.925, 7.5, 17.28], [4.496, 3.507, 10.544], [0.179, 8.973, 6.24], [4.008, 6.889, 5.403], [3.392, 2.081, 8.691], [5.607, 4.732, 5.773], [0.948, 3.968, 11.557], [7.649, 8.38, 6.578], [3.836, 6.4, 8.546], [9.908, 4.815, 6.268], [5.872, 1.86, 6.124], [9.556, 9.783, 11.245], [5.21, 6.528, 7.695], [1.173, 7.741, 10.011], [9.083, 2.005, 12.067], [7.77, 8.082, 8.189], [5.213, 7.6, 10.952], [9.215, 6.627, 10.0], [9.162, 8.438, 5.941], [3.307, 0.58, 8.068], [7.835, 6.81, 9.172], [9.563, 0.459, 12.368], [10.245, 3.143, 12.238], [0.934, 4.253, 6.162], [9.344, 8.472, 18.133], [4.21, 3.451, 8.954], [7.528, 0.888, 9.846], [5.844, 0.039, 12.983], [1.106, 9.195, 9.248], [5.164, 0.202, 11.571], [0.987, 2.714, 5.541], [2.394, 3.605, 12.312], [1.383, 4.032, 7.692], [1.86, 5.415, 5.529], [4.829, 0.07, 7.817], [1.183, 3.237, 10.128], [8.513, 2.001, 10.529], [2.594, 0.757, 6.613], [7.766, 3.491, 6.609], [3.836, 1.211, 11.715], [0.278, 0.039, 5.733], [2.464, 6.873, 5.999], [4.984, 9.219, 10.91], [0.528, 1.597, 7.922], [10.499, 7.017, 10.883], [1.073, 1.298, 6.392], [2.068, 2.552, 15.156], [2.704, 1.448, 17.963], [6.33, 5.113, 19.331], [2.493, 8.563, 23.227], [1.022, 8.566, 21.833], [9.401, 7.716, 15.5], [8.993, 8.574, 21.626], [2.495, 1.561, 23.226], [4.186, 8.544, 19.393], [4.744, 3.152, 15.881], [10.313, 6.959, 20.073], [1.347, 10.314, 23.647], [6.224, 8.34, 14.688], [2.494, 5.059, 23.224], [10.41, 3.312, 22.111], [10.335, 3.03, 20.062], [7.747, 5.065, 23.211], [3.792, 6.812, 23.597], [5.157, 6.814, 22.121], [4.323, 1.728, 19.31], [3.791, 10.312, 23.602], [5.175, 3.485, 19.997], [3.513, 8.524, 17.482], [5.68, 1.655, 17.945], [8.994, 1.564, 21.629], [7.84, 0.045, 19.573], [1.026, 5.062, 21.828], [5.155, 10.313, 22.124], [2.783, 5.127, 19.597], [10.357, 1.555, 18.024], [10.412, -0.126, 20.038], [2.441, 7.253, 19.619], [3.739, 8.567, 21.641], [4.945, 6.596, 20.015], [7.806, 6.42, 19.702], [4.573, 0.074, 15.608], [1.656, 10.15, 15.925], [6.269, 8.565, 21.828], [5.158, 3.313, 22.12], [1.313, 1.437, 19.458], [3.53, 5.392, 17.799], [6.271, 1.562, 21.834], [6.26, 5.271, 17.469], [10.412, 6.814, 22.11], [0.892, 8.471, 19.234], [9.044, 6.817, 23.579], [6.601, 10.312, 23.646], [7.746, 8.565, 23.212], [8.997, 5.066, 21.626], [2.686, 6.675, 16.585], [1.347, 3.314, 23.648], [9.042, 10.316, 23.589], [3.743, 1.56, 21.64], [1.007, 4.983, 18.859], [7.889, 8.525, 19.59], [2.252, 9.984, 19.486], [7.749, 1.562, 23.217], [10.409, 10.316, 22.114], [3.791, 3.309, 23.596], [0.851, 1.392, 16.158], [8.755, 1.779, 19.448], [6.271, 5.065, 21.826], [6.602, 3.317, 23.642], [1.349, 6.811, 23.642], [5.034, 7.058, 12.455], [9.042, 3.315, 23.582], [9.568, 5.118, 19.336], [3.743, 5.06, 21.64], [3.312, 3.904, 14.622], [1.025, 1.565, 21.832], [6.603, 6.816, 23.64], [4.849, -0.106, 20.034], [7.923, 2.413, 13.095], [4.989, 5.596, 14.922], [6.858, 0.986, 15.374], [8.091, 6.718, 14.248], [2.609, 3.022, 19.828], [6.148, 8.48, 18.775], [3.478, 7.947, 15.036], [4.92, 7.25, 14.219], [6.87, 4.614, 13.102], [7.957, 3.643, 19.243], [9.67, 1.691, 15.254], [5.383, 1.535, 16.269], [6.029, 10.072, 14.616], [9.329, 5.859, 17.491], [7.377, 3.746, 15.36], [5.936, 4.507, 15.995], [2.224, 5.44, 15.159], [3.254, 9.479, 15.988], [8.066, 2.197, 14.869]]}, "run_times": ["melt and quench of 2 cells with the learned potential PET-MAD, 64 runs (163 atoms): 2,232 to 5,127 s each on 4 vCPUs (AMD EPYC, Intel Xeon).", "r²SCAN relaxation, 123 runs (163 atoms): 96 to 1,731 s each on 16 vCPUs (AMD EPYC, Intel Xeon).", "HSE06 single point, 3 runs (163 atoms): 412 to 767 s each on 16 vCPUs (AMD EPYC, Intel Xeon)."]}